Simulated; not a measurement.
{"formula": "Cs2SO4", "space_group": "Pnma", "property": "refractive index and optical absorption", "method": {"name": "r²SCAN by independent particles, moved to HSE06's gap, without excitons, local fields, phonons or spin–orbit coupling", "program": "dft", "known_error": "In our tests on 54 crystals with direct gaps over 1.2 eV, it missed the refractive index measured below the gap by 3% on average, while Abbe numbers were about a quarter too high, and absorption near the edge was often only half the measured."}, "notes": ["The onsets share the error of HSE06's gap. In our tests on 19 crystals other than halides to which it gave over 6 eV, HSE06 missed the measured gap, mostly an edge of absorption, by 0.65 eV on average, and was usually too narrow.", "The remaining notes are on the crystal's structure and ground state.", "The gap in r²SCAN is typically 20 to 30% too narrow, by our tests."], "caution": "The crystal's structure or ground state is in some doubt; see the notes after the results.", "structure": {"cell": {"a": 8.279, "b": 6.259, "c": 10.962}, "sites": [["Cs", "4c", 0.0121, 0.25, 0.1982], ["Cs", "4c", 0.3264, 0.25, 0.9086], ["S", "4c", 0.2587, 0.25, 0.5828], ["O", "4c", 0.2026, 0.25, 0.4536], ["O", "4c", 0.4376, 0.25, 0.5881], ["O", "8d", 0.1949, 0.056, 0.6448]], "relaxed_in": "r²SCAN", "starting_structure": "a measured one from the Crystallography Open Database"}, "values": {"refractive_index_at_long_wavelengths": 1.6, "electronic_permittivity": 2.56, "refractive_index_at_589_nm": 1.61, "birefringence_at_long_wavelengths": 0.001, "birefringence_at_589_nm": 0.001, "abbe_number": 73, "onset_of_direct_absorption_at_1_per_μm_eV": 8.01, "onset_above_band_gap_eV": 0.99, "onset_of_direct_absorption_at_10_per_μm_eV": 8.14, "direct_absorption_at_589_nm_per_μm": 0, "efficiency_of_an_ideal_solar_cell_0.5_μm_thick_by_direct_absorption_percent": 0.0}, "measured": ["Measured: refractive index 1.564 (at 589 nm).", "Measured: refractive index 1.5644 (orthorhombic)."], "ground_state": {"method": "r²SCAN", "program": "dft", "energy_above_hull_meV_per_atom": 0, "magnetic_order": "none"}, "notes_on_the_results": {"notes": ["Every transition is moved up by 0.99 eV, which makes the least direct gap 7.04 eV, as in HSE06. That is also its band gap, to within 0.02 eV.", "The transition across r²SCAN's least direct gap, at Γ, is forbidden or nearly so: its Kane energy 2|p|²/m is under 0.01 eV. The first transition at that point whose mean Kane energy is 1 eV or more lies 1.15 eV higher.", "Direct absorption that is under 1 per μm, but can still matter in a thick piece, begins at the least direct gap of 7.04 eV.", "The polarisations' onsets lie close together: their spread, from where one reaches 1 per μm to where all do, is 0.05 eV.", "Up to 14 eV, the mean ε₂, smoothed, has peaks of 1.5 at 8.8 eV and 2.5 at 11.2 eV.", "The remaining notes are on the crystal's structure and ground state.", "Learned potentials relaxed some other structures of this formula and put them higher, and DFT didn't calculate them, so one may still be lower."]}, "run_times": {"this_property": ["HSE06 single point with band energies (28 atoms, 12 k-points, bands at 7 k-points): 31 s on 16 vCPUs (AMD EPYC).", "r²SCAN single point with independent-particle optics, 2 runs (28 atoms, 36 k-points): 41 s (1 k-point for the optics, 71 empty bands) and 12 min (117 empty bands) on 4 vCPUs (AMD EPYC).", "Together these used 61 vCPU-minutes."]}}